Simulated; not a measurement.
{"formula": "Ag2BiV3S6", "space_group": "P-62m", "property": "plasma frequency and Fermi velocity", "method": {"name": "r²SCAN", "program": "The DFT code and BoltzTraP2 26.3.1", "known_error": "In our tests on 28 metals, its plasma frequencies missed the measured ones by 13% in the median and were mostly too high, most of all in the magnets Fe and FeSn, at 1.7 and 2.6 times the measured."}, "notes": ["BoltzTraP2 interpolated the bands from 1012 irreducible k-points. The sums over the Fermi surface are at 300 K, without spin–orbit coupling, averaged over magnetic domains. The plasma frequency is Drude's, unscreened. All electrons are taken to have one mean free path λ, which isn't calculated. Correlations that make electrons heavier are left out.", "These are the figures of the magnetic order that is given, and can change much with that order.", "The remaining notes are on the crystal's structure and ground state.", "Without a U, r²SCAN can turn an insulating sulfide or selenide with moments into a metal, as r²SCAN did GaV₄S₈ in our tests, though most such metals had no gap in HSE06 either.", "r²SCAN can give a metal moments that are too large, or that the real one lacks, and can choose the wrong order."], "caution": "The crystal's structure or ground state is in some doubt; see the notes after the results.", "values": {"plasma_frequency_eV": 1.47, "rms_fermi_velocity_1e5_m_per_s": 1.91, "resistivity_times_mean_free_path_1e-16_ohm_m2": 48.3, "lowest_plasma_frequency_eV": 0.92, "highest_plasma_frequency_eV": 1.67, "resistivity_times_mean_free_path_along_best_axis_1e-16_ohm_m2": 38.8, "resistivity_times_mean_free_path_along_worst_axis_1e-16_ohm_m2": 95.7}, "structure": {"cell": {"a": 5.518, "c": 8.306}, "sites": [["Ag", "2c", "1/3", "2/3", 0], ["Bi", "1a", 0, 0, 0], ["V", "3g", 0.3409, 0, 0.5], ["S", "2e", 0, 0, 0.331], ["S", "4h", "1/3", "2/3", 0.322]], "relaxed_in": "r²SCAN", "starting_structure": "a calculated one, made by putting other elements into a structure from the Materials Project or the Crystallography Open Database and relaxing it with the learned potential PET-OMat"}, "ground_state": {"method": "r²SCAN", "program": "dft", "energy_above_hull_meV_per_atom": 72, "magnetic_order": "antiferromagnetic"}, "notes_on_the_results": {"notes": ["The plasma frequency is 1.67 eV in the ab plane and 0.92 along c, with a root mean square of 1.47. On their own k-mesh, these sums have 0.41 states per eV and atom at the Fermi level.", "The resistivity times λ is 38.8 × 10⁻¹⁶ Ω m² in the ab plane and 95.7 along c, with a harmonic mean of 48.3.", "The remaining notes are on the crystal's structure and ground state.", "In its magnetic order, a distortion shifts atoms by up to 0.07 Å, which is averaged out in the structure that is given."]}, "run_times": {"this_property": ["r²SCAN single point with band energies, 10 runs (24 atoms, 300 k-points, spin-polarised): from 2.4 min (bands at 58 k-points) to 7.0 min (bands at 320 k-points) on 16 vCPUs (AMD EPYC), summing to 42 min.", "BoltzTraP2, band interpolation and Boltzmann transport, 4 runs (24 atoms, 16 bands): from 3 s (58 irreducible k-points) to 6 s (1,012 irreducible k-points) on 4 vCPUs (AMD EPYC), summing to 16 s.", "Together these used 11 vCPU-hours."]}}